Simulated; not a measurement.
{"material": "amorphous Fe₇₉B₁₆C₅", "nominal_atomic_percent": {"B": 16.0, "C": 5.0, "Fe": 79.0}, "how_its_cells_were_made": "The learned potential PET-OMat-S 1.0 cooled 4 melts of about 100 atoms (starting temperature 2400 to 2600 K) at 67 to 73 K/ps, with its pressure corrected to DFT's, to 45% of their starting temperature, and then to 300 K in a few ps. VASP, in r²SCAN at one k-point, with collinear spin from a ferromagnetic start, then relaxed each glass's atoms and volume at 0 K. So fast a quench leaves more disorder than a real glass has, and the composition may really crystallise or unmix.", "cell": "Number 4 of 4. One cell's values scatter about the glass's.", "atoms_in_the_cell": {"B": 16, "C": 5, "Fe": 79}, "structure": {"method": "A learned potential's quench, relaxed in r²SCAN by VASP.", "cubic_cell_side_angstrom": 10.164, "positions_angstrom": {"B": [[9.76, 1.37, 2.8], [5.95, 7.7, 9.66], [6.6, 7.45, 6.34], [2.45, 7.13, 5.74], [0.84, 3.56, 9.85], [6.41, 0.95, 4.51], [7.42, 4.98, 9.3], [5.14, 0.46, 8.01], [0.31, 0.2, 9.9], [5.35, 4.08, 4.13], [8.46, 3.76, 8.56], [7.12, 8.59, 3.32], [3.78, 5.99, 5.28], [2.34, 3.03, 7.01], [7.9, 4.54, 5.74], [3.74, 4.9, 10.05]], "C": [[1.1, 4.1, 3.31], [9.39, 6.58, 0.9], [2.39, 7.26, 2.73], [5.13, 9.64, 1.51], [8.05, 3.68, 2.43]], "Fe": [[8.57, 2.84, 6.74], [0.01, 7.17, 8.95], [4.01, 3.92, 5.7], [4.63, 9.91, 5.72], [7.88, 7.12, 9.84], [5.38, 5.75, 2.97], [2.1, 5.28, 6.66], [1.59, 1.79, 0.49], [8.92, 0.91, 0.94], [9.88, 5.11, 5.26], [6.75, 3.0, 4.96], [7.21, 9.46, 1.31], [8.55, 5.56, 7.45], [9.7, 8.61, 0.85], [8.51, 1.16, 4.9], [0.71, 8.08, 3.66], [5.94, 5.51, 5.73], [5.43, 9.74, 3.33], [3.48, 6.03, 1.64], [9.58, 5.0, 9.88], [8.35, 7.28, 2.45], [2.04, 9.09, 9.92], [2.89, 1.53, 5.58], [1.85, 2.22, 2.9], [5.0, 9.45, 9.84], [0.44, 9.39, 7.93], [0.43, 1.57, 6.42], [8.48, 0.42, 7.23], [3.37, 4.09, 3.43], [6.25, 8.92, 7.85], [0.76, 0.64, 4.3], [7.56, 1.77, 2.75], [9.6, 2.02, 9.06], [3.43, 8.49, 1.69], [8.44, 8.0, 7.31], [1.92, 5.86, 3.98], [8.38, 9.54, 9.29], [2.73, 3.4, 9.02], [5.75, 7.65, 1.62], [5.79, 7.54, 4.41], [5.3, 3.42, 9.53], [4.69, 1.98, 3.73], [1.87, 5.62, 9.39], [5.99, 3.59, 2.22], [9.75, 3.11, 1.48], [6.39, 1.29, 6.56], [7.58, 3.16, 0.29], [9.89, 5.44, 2.65], [3.46, 9.52, 7.9], [2.22, 7.46, 7.86], [0.47, 3.89, 7.77], [6.49, 3.84, 7.45], [4.37, 2.31, 7.44], [4.41, 7.49, 6.65], [7.18, 9.31, 5.39], [3.79, 3.1, 1.24], [1.78, 1.22, 8.29], [3.92, 7.15, 9.55], [1.06, 10.07, 1.94], [0.41, 7.15, 6.29], [1.16, 6.97, 1.27], [7.77, 5.3, 1.35], [7.52, 5.05, 3.8], [5.79, 1.4, 1.14], [9.7, 9.25, 5.58], [9.45, 3.14, 3.93], [3.5, 0.66, 1.61], [4.23, 5.2, 7.93], [6.76, 1.3, 9.03], [6.3, 6.41, 8.1], [5.67, 5.59, 0.27], [1.47, 3.4, 5.14], [1.72, 4.4, 1.41], [2.96, 10.08, 3.76], [8.9, 9.6, 3.19], [3.9, 1.33, 9.55], [8.33, 7.12, 4.91], [2.04, 9.24, 5.94], [3.5, 7.82, 4.16]]}}, "density": {"method": "The volume that VASP's r²SCAN gave after the learned potential's quench.", "known_error": "Against 31 measured amorphous metals it was 3% high on average, and its root-mean-square error in a change was 9%.", "g_per_cm3": 7.34}}